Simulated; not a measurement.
{"formula": "AgMnO3", "space_group": "Cmmm", "property": "relaxed structure and formation energy", "method": {"name": "r²SCAN+U (U = 1.7 eV on Mn)", "program": "dft", "known_error": "On oxides and halides with a U in our tests, it missed measured formation enthalpies by 0.03 eV per atom and volumes by 1% on average. Its competing phases and elements may have used any of our builds. Put on one zero, their energies agreed within 0.13 meV per atom in nine of ten, but about one magnetic run in fifty ended in another state."}, "notes": ["A learned potential took the relaxation's first steps, and DFT finished it. No distortion of lower symmetry was looked for, except any that an order of spins or orbitals brings, so the crystal may be unstable against one.", "The hull is built from a list of measured and predicted phases of these elements, in the same method. Most of those were relaxed by a learned potential and then loosely by DFT, which in a few left the potential's cell as it was.", "The energies of the metals with a U, and of O₂, F₂ and Cl₂, each have a shift that is fitted to measured formation enthalpies.", "The states at the Fermi level are averaged over about 0.1 eV.", "A label such as Ag1 counts that element's sites, in the structure's order.", "The formation energy is relative to fcc Ag, Mn's fitted energy and O₂'s fitted energy.", "r²SCAN+U can choose the wrong magnetic order, or give one to a crystal that really has none."], "caution": "Some of these results are doubtful; see the notes after them.", "values": {"formation_energy_eV_per_atom": -1.15, "energy_above_hull_meV_per_atom": 44, "band_gap_eV": 0.0, "states_at_fermi_level_per_eV_per_atom": 0.28, "unenhanced_sommerfeld_coefficient_mJ_per_K2_per_mol_of_atoms": 0.67, "density_g_per_cm3": 6.45, "volume_Å3_per_atom": 10.86, "magnetic_order": "ferrimagnetic", "kind_of_order_is_decided_in_this_method": true, "net_moment_μB_per_formula_unit": 2.27, "dimensions_of_bonding": 3, "is_polar": false, "nearest_neighbours_Å": {"Mn–O": 1.9, "Ag–O": 2.04}, "neighbours": {"Ag1": "8 O (4 at 2.36 and 4 at 2.56 Å) and 2 Ag at 2.90 Å", "Ag2": "4 O at 2.04 Å and 2 Ag at 2.90 Å [AgO₄ square]", "Mn": "6 O (4 at 1.90 and 2 at 1.95 Å) [MnO₆ octahedron, angles 80 to 100°]", "O1": "2 Mn at 1.95 Å (136° apart) and 2 Ag at 2.36 Å", "O2": "2 Mn at 1.90 Å and 2 Ag at 2.04 and 2.56 Å"}, "shortest_distances_of_other_pairs_Å": {"Mn–Mn": 2.9, "Ag–Mn": 3.47}, "lowest_mixture_of_other_formulas": [{"formula": "MnO2", "space_group": "P4_2/mnm", "share_of_atoms": 0.6, "formation_energy_eV_per_atom": -1.836, "structure_is_from": "the Materials Project"}, {"formula": "AgO", "space_group": "P2_1/c", "share_of_atoms": 0.4, "formation_energy_eV_per_atom": -0.23, "structure_is_from": "the Materials Project"}], "energy_above_that_mixture_meV_per_atom": 44}, "structure": {"cell": {"a": 7.229, "b": 10.354, "c": 2.902}, "sites": [["Ag", "2a", 0, 0, 0], ["Ag", "2b", 0.5, 0, 0], ["Mn", "4f", 0.25, 0.25, 0.5], ["O", "4j", 0, 0.1798, 0.5], ["O", "8p", 0.2047, 0.3637, 0]], "relaxed_in": "r²SCAN+U (U = 1.7 eV on Mn)", "before_relaxation": {"source": "a calculated one from the Alexandria database", "space_group": "Cmmm", "cell": {"a": 7.335, "b": 10.472, "c": 3.001}, "sites": [["Ag", "2a", 0, 0, 0], ["Ag", "2b", 0.5, 0, 0], ["Mn", "4f", 0.25, 0.25, 0.5], ["O", "4j", 0, 0.181, 0.5], ["O", "8p", 0.208, 0.366, 0]]}}, "notes_on_the_results": {"notes": ["In a separate calculation of its elastic constants at 0 K, a strain lowered the structure's energy, so it came out mechanically unstable. These values are for it undistorted.", "Through its 8 O, Ag1 shares edges with 4 Ag and 8 Mn. Through its 4 O, Ag2 shares edges with 2 Ag, and corners with 8 Mn. Through its 6 O, Mn shares edges with 4 Ag and 2 Mn, and corners with 4 Ag and 2 Mn (Mn–O–Mn 136°).", "Another structure of this formula, one from the Materials Project in space group R-3, lies 14 meV per atom above the crystal.", "Occupations of the d shells' natural orbitals, out of 1 for each spin, with U = 1.7 eV on Mn: Mn, majority 0.99, 0.98 × 2, 0.56, 0.49 and minority 0.32, 0.29, 0.14, 0.11, 0.10.", "The electrons with a U may settle in several states, and this is the lowest that a search found in this cell.", "Its electrons could fill whole bands, but these overlap the next by at least 1.05 eV.", "The crystal comes out as a metal with its U, which suits insulators: a U favours moments, and an order of charges or orbitals that would open a gap can be missed."]}, "run_times": {"relaxation_and_ground_state": ["The learned potential PET-OMat, first guess at the structure, which DFT may not use (10 atoms): 8 s on 4 vCPUs (Intel Xeon).", "r²SCAN+U single point, 2 runs (10 atoms, spin-polarised): 37 s (288 k-points, light settings) and 42 s (96 k-points) on 4 vCPUs.", "r²SCAN+U search for the lowest filling of the orbitals, 3 runs (spin-polarised, light settings): from 9 s (10 atoms, 45 k-points) to 55 s (20 atoms, 12 k-points) on 4 vCPUs, summing to 75 s.", "r²SCAN+U single point, 27 runs: from 8 s (10 atoms, 63 k-points, spin-polarised, light settings) to 35 s (20 atoms, 48 k-points, spin-polarised) on 4 vCPUs, summing to 8.8 min.", "r²SCAN+U single point, 17 runs (spin-polarised): from 8 s (10 atoms, 288 k-points, light settings) to 45 s (10 atoms, 864 k-points) on 16 vCPUs, summing to 5.9 min.", "r²SCAN+U relaxation, 7 runs (spin-polarised): from 15 s (10 atoms, 350 k-points, 7 steps) to 59 s (20 atoms, 180 k-points, 8 steps) on 16 vCPUs, summing to 4.7 min.", "r²SCAN+U single point with band energies (10 atoms, 864 k-points, bands at 347 k-points, spin-polarised): 21 s on 16 vCPUs (Intel Xeon).", "Together these used 3.7 vCPU-hours."]}}